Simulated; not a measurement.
{"material": "amorphous SiO₂/largely crystalline HfO₂ with an oxide layer of 50% Hg and 50% Zr", "family": "dipole layers between amorphous silica and largely crystalline hafnia", "design": {"dopant": "Zr", "codopant": "Hg", "share": 50}, "added_cations_1e14_per_cm2": {"Hg": 3.63, "Zr": 3.63}, "method": "Learned potentials made this structure. NEP89 quenched the two films, and PET-MAD relaxed them, and then, with every mass set to 25 u, melted the middle of the stack at 5000 K, held it at 3200 K for 4.5 ps, cooled it to 1400 K in 9 ps and then to 100 K, and relaxed it. r²SCAN at 500 eV (PAW, Γ point, dipole correction) then relaxed it for up to 12 steps, towards 0.12 eV/Å. Atoms tagged 0 stayed where the potentials put them, and those tagged 2 moved as one body. The undoped stacks' and crystalline oxides' values were calculated beforehand in the DFT code, with the same PAW files. A threshold shift is the vacuum step of a blank, which is the same stack with a layer of HfO₂, less this stack's.", "check_against_measurements": "This method missed its check: for six elements, differences between mean shifts were 0.32 V off, where 0.25 was allowed and predicting no change gives 0.44. That supports a large change's direction, and not its size. The other quantities are unchecked. No measured shift was compared for Hg. No measured shift was compared for Zr.", "limits": "There is no silicon channel, gate metal or fixed charge, and the layer was put at the interface by hand. The potentials have no explicit long-range electrostatics. PET-MAD's energies favour large dipoles more than r²SCAN's do, so it probably exaggerates differences between layers. The slab's free faces can set its gap. The melt's height is fixed by an assumed volume for each oxide, which the added thickness mostly repeats.", "note": "This is one small glass. Its step scatters from glass to glass by 0.6 to 1.2 V, depending on the layer, so only the mean of many is a prediction. A state's shares are as the DFT code divides it among the atoms, and another division would give other shares.", "zero_of_the_shifts": "The blank only adds HfO₂ to HfO₂, which should shift nothing, yet its vacuum step lies 0.26 ± 0.05 V from that of the stack with no layer, for an unknown cause. So the zero of these shifts is unsure by about that much, and those from the blank were mostly more negative than the measured ones.", "r2SCAN": {"vacuum_step_hafnia_less_silica_eV": -0.789, "slab_gap_eV": 2.707, "highest_filled_state_shares": {"O": 0.95, "Si": 0.0, "Hf": 0.02, "Zr": 0.02, "Hg": 0.0}, "lowest_empty_state_shares": {"O": 0.52, "Si": 0.04, "Hf": 0.01, "Zr": 0.02, "Hg": 0.41}, "threshold_shift_V": -0.209, "largest_force_left_eV_per_angstrom": 0.163, "dopants": {"Hg": {"effective_coordination_number": 2.44, "oxygen_bond_angstrom": 2.094, "share_of_its_oxygens_on_Si": 0.9, "share_of_its_oxygens_on_Hf": 0.1}, "Zr": {"effective_coordination_number": 4.39, "oxygen_bond_angstrom": 2.025, "share_of_its_oxygens_on_Si": 0.31, "share_of_its_oxygens_on_Hf": 0.5}}, "Si_O_Si_bridges": 41, "oxygens_on_one_Si": 14, "O_O_bonds": 0}, "structure_from_the_learned_potentials": {"cell_angstrom": [10.5, 10.5, 29.0], "elements": "O O Si Si Si Si O Si O O O Si O O O O O O O O Si Si Si Si O O O O O O O Si O O O O O O Si O Si O O O Si Si Si Si O O Si Si Si O O O Si O O O O O O Si Si Si O O O O O O Hf O O O Hf O Hf O O Hf Hf O Hf O O O O Hf O Hf Hf O O O O O O O O O O O O O O O O Hf O O Hf Hf O Hf O O O O Hf Hf Hf O Hf Hf Hf Hf O O O O O O Hf O O O O Hf Hf O O Hf Zr O O O O O Hg Hg O Hg O O Zr O Zr Hg O O Zr O", "tags": "01000011111001110101001001000010001001101101101111101111101100010011000011211122222122212221112211222121211111121222211212121221121122211211212111111111111111111111", "positions_angstrom": [[1.488, 1.186, 6.951], [3.702, 1.136, 10.222], [5.208, 3.607, 6.295], [2.001, 6.512, 8.516], [0.108, 1.765, 7.646], [2.524, 10.424, 6.725], [8.848, 3.684, 11.569], [0.774, 0.42, 16.379], [4.274, 3.107, 11.682], [6.011, 0.556, 13.065], [10.036, 1.383, 11.811], [10.142, 4.735, 7.945], [2.964, 9.984, 8.244], [7.485, 8.275, 10.775], [7.563, 0.28, 10.938], [0.036, 8.685, 14.278], [0.076, 7.246, 5.152], [6.02, 7.528, 12.899], [6.92, 10.474, 6.164], [8.297, 9.792, 13.416], [5.449, 0.636, 6.498], [6.545, 5.991, 6.437], [4.226, 4.714, 11.612], [3.738, 6.014, 6.16], [5.057, 3.62, 7.912], [6.79, 3.853, 9.817], [7.717, 6.801, 5.681], [5.443, 2.107, 5.818], [2.614, 6.814, 5.327], [1.752, 9.341, 5.793], [2.376, 7.198, 9.911], [5.653, 4.68, 8.975], [9.348, 0.839, 7.136], [1.266, 7.563, 7.52], [5.363, 9.591, 9.908], [9.539, 5.99, 7.125], [3.376, 6.123, 7.745], [2.692, 5.284, 11.716], [8.103, 4.546, 10.43], [9.103, 8.836, 6.266], [7.54, 0.453, 12.588], [0.246, 1.724, 9.251], [10.342, 3.314, 7.165], [3.566, 2.978, 14.802], [9.39, 2.614, 12.619], [9.23, 7.217, 6.081], [3.32, 1.828, 11.641], [8.909, 8.52, 14.246], [4.673, 5.236, 10.12], [9.17, 4.631, 9.233], [0.739, 1.269, 10.719], [4.172, 0.146, 9.123], [2.259, 6.852, 11.494], [1.277, 10.256, 10.772], [7.661, 5.857, 11.252], [8.561, 7.277, 13.208], [7.357, 7.244, 12.047], [7.96, 9.428, 8.361], [3.508, 0.906, 12.939], [1.801, 2.336, 11.356], [6.523, 4.466, 5.869], [3.907, 4.44, 5.732], [3.986, 0.092, 5.978], [7.081, 9.56, 9.877], [1.427, 7.761, 5.903], [8.323, 10.082, 6.934], [8.134, 1.852, 13.306], [5.076, 5.154, 12.868], [5.176, 6.732, 5.97], [1.083, 5.178, 8.556], [6.45, 5.825, 8.087], [5.37, 0.556, 8.117], [7.334, 1.288, 19.698], [7.35, 5.127, 18.159], [7.418, 4.238, 22.026], [3.973, 0.042, 18.217], [8.205, 1.884, 16.575], [8.788, 8.091, 19.553], [7.419, 8.019, 23.405], [0.424, 6.773, 21.824], [3.919, 4.244, 22.036], [5.67, 5.355, 22.309], [3.917, 8.022, 23.411], [8.429, 8.374, 15.783], [5.669, 0.111, 22.318], [0.419, 4.243, 22.035], [9.169, 1.473, 23.798], [5.683, 0.262, 20.24], [2.168, 1.478, 23.805], [3.919, 2.774, 23.429], [5.669, 1.475, 23.796], [0.139, 7.164, 19.642], [7.366, 6.621, 19.566], [2.107, 0.184, 20.186], [2.169, 9.17, 23.842], [2.169, 3.923, 23.848], [9.619, 0.268, 16.437], [2.426, 2.64, 19.958], [9.165, 3.919, 23.847], [0.422, 9.497, 22.026], [3.911, 1.525, 21.842], [4.798, 7.973, 15.599], [2.167, 6.728, 23.789], [8.34, 2.552, 18.42], [7.417, 1.521, 21.84], [1.454, 4.049, 16.759], [0.083, 6.05, 18.015], [5.574, 6.016, 20.206], [9.111, 5.578, 20.129], [5.21, 9.12, 17.145], [7.404, 0.177, 17.861], [3.907, 6.773, 21.825], [8.676, 9.08, 17.676], [0.421, 8.02, 23.41], [5.671, 9.166, 23.837], [2.169, 0.116, 22.323], [7.419, 9.493, 22.019], [5.442, 5.136, 15.854], [6.359, 2.483, 16.05], [3.917, 9.498, 22.026], [2.194, 9.474, 18.522], [0.419, 2.774, 23.43], [4.133, 1.555, 19.528], [9.17, 6.723, 23.777], [0.575, 1.597, 19.768], [9.169, 5.354, 22.309], [2.168, 5.36, 22.314], [3.695, 6.729, 19.68], [6.763, 8.072, 18.072], [5.672, 3.92, 23.848], [4.986, 0.104, 15.76], [3.766, 8.082, 18.146], [5.667, 6.726, 23.776], [0.421, 1.525, 21.843], [7.419, 2.772, 23.426], [2.138, 5.472, 20.122], [9.263, 0.601, 20.149], [9.168, 9.164, 23.835], [2.016, 7.992, 19.906], [9.351, 4.46, 18.047], [9.17, 0.11, 22.318], [1.134, 1.518, 15.273], [7.417, 6.767, 21.822], [2.293, 4.072, 18.561], [4.675, 6.298, 14.493], [2.616, 5.822, 14.731], [3.939, 5.319, 18.245], [9.206, 3.534, 16.268], [5.87, 2.682, 19.327], [3.083, 7.814, 12.491], [1.947, 7.646, 15.457], [0.771, 9.436, 12.544], [10.4, 3.465, 13.602], [0.046, 5.387, 12.838], [1.768, 9.592, 16.336], [1.137, 0.884, 17.919], [1.707, 3.43, 15.009], [0.247, 3.432, 19.072], [5.498, 4.075, 17.506], [4.639, 9.325, 12.38], [0.657, 6.974, 11.823], [0.185, 8.82, 18.275], [4.968, 1.57, 14.61], [3.846, 2.849, 17.858]]}, "structure_after_r2SCAN": {"cell_angstrom": [10.5, 10.5, 29.0], "elements": "O O Si Si Si Si O Si O O O Si O O O O O O O O Si Si Si Si O O O O O O O Si O O O O O O Si O Si O O O Si Si Si Si O O Si Si Si O O O Si O O O O O O Si Si Si O O O O O O Hf O O O Hf O Hf O O Hf Hf O Hf O O O O Hf O Hf Hf O O O O O O O O O O O O O O O O Hf O O Hf Hf O Hf O O O O Hf Hf Hf O Hf Hf Hf Hf O O O O O O Hf O O O O Hf Hf O O Hf Zr O O O O O Hg Hg O Hg O O Zr O Zr Hg O O Zr O", "tags": "01000011111001110101001001000010001001101101101111101111101100010011000011211122222122212221112211222121211111121222211212121221121122211211212111111111111111111111", "positions_angstrom": [[1.488, 1.186, 6.951], [3.607, 1.241, 10.068], [5.208, 3.607, 6.295], [2.001, 6.512, 8.516], [0.108, 1.765, 7.646], [2.524, 10.424, 6.725], [8.491, 3.622, 11.619], [0.306, 0.239, 15.951], [4.182, 3.013, 11.742], [5.859, 0.949, 12.852], [9.879, 1.417, 11.682], [10.142, 4.735, 7.945], [2.964, 9.984, 8.244], [7.492, 8.265, 10.605], [7.49, 0.284, 10.893], [-0.398, 8.554, 13.997], [0.076, 7.246, 5.152], [5.658, 7.572, 12.411], [6.92, 10.474, 6.164], [7.755, 9.646, 13.345], [5.449, 0.636, 6.498], [6.545, 5.991, 6.437], [4.096, 4.618, 11.562], [3.738, 6.014, 6.16], [5.057, 3.62, 7.912], [6.768, 3.732, 9.683], [7.717, 6.801, 5.681], [5.443, 2.107, 5.818], [2.614, 6.814, 5.327], [1.752, 9.341, 5.793], [2.393, 7.172, 9.926], [5.653, 4.68, 8.975], [9.348, 0.839, 7.136], [1.266, 7.563, 7.52], [5.312, 9.608, 9.896], [9.539, 5.99, 7.125], [3.376, 6.123, 7.745], [2.528, 5.119, 11.586], [8.011, 4.479, 10.349], [9.103, 8.836, 6.266], [7.326, 0.469, 12.528], [0.241, 1.774, 9.234], [10.342, 3.314, 7.165], [3.163, 2.847, 14.42], [9.208, 2.566, 12.57], [9.23, 7.217, 6.081], [3.231, 1.742, 11.553], [8.483, 8.374, 14.066], [4.626, 5.142, 10.108], [9.202, 4.576, 9.271], [0.642, 1.254, 10.695], [4.172, 0.146, 9.123], [2.092, 6.702, 11.46], [1.125, 10.223, 10.69], [7.419, 5.827, 10.991], [8.153, 7.13, 13.039], [7.083, 7.21, 11.77], [7.96, 9.428, 8.361], [3.351, 0.607, 12.697], [1.708, 2.265, 11.396], [6.523, 4.466, 5.869], [3.907, 4.44, 5.732], [3.986, 0.092, 5.978], [7.026, 9.585, 9.817], [1.427, 7.761, 5.903], [8.323, 10.082, 6.934], [8.157, 1.664, 13.405], [4.899, 5.17, 12.802], [5.176, 6.732, 5.97], [1.083, 5.178, 8.556], [6.45, 5.825, 8.087], [5.37, 0.556, 8.117], [6.823, 1.115, 19.221], [6.931, 4.954, 17.709], [6.916, 4.008, 21.546], [3.495, -0.063, 17.7], [7.768, 1.736, 16.092], [8.373, 7.876, 19.206], [6.917, 7.788, 22.925], [-0.078, 6.542, 21.343], [3.417, 4.013, 21.555], [5.167, 5.124, 21.829], [3.415, 7.791, 22.931], [8.066, 8.125, 15.591], [5.167, -0.12, 21.838], [-0.083, 4.012, 21.555], [8.666, 1.242, 23.318], [5.184, 0.048, 19.747], [1.666, 1.247, 23.325], [3.416, 2.543, 22.949], [5.167, 1.244, 23.315], [-0.286, 6.95, 19.207], [6.911, 6.42, 19.133], [1.639, -0.006, 19.718], [1.667, 8.94, 23.362], [1.666, 3.692, 23.368], [9.162, 0.09, 16.066], [1.908, 2.436, 19.562], [8.663, 3.688, 23.367], [-0.081, 9.266, 21.545], [3.409, 1.294, 21.362], [4.424, 7.844, 15.274], [1.665, 6.497, 23.308], [7.907, 2.342, 17.959], [6.915, 1.29, 21.36], [0.794, 3.742, 16.499], [-0.362, 5.882, 17.541], [5.096, 5.726, 19.684], [8.652, 5.358, 19.66], [4.862, 9.05, 16.811], [6.839, -0.007, 17.402], [3.405, 6.542, 21.345], [8.242, 8.958, 17.428], [-0.082, 7.79, 22.93], [5.169, 8.936, 23.357], [1.667, -0.114, 21.843], [6.917, 9.262, 21.539], [4.861, 5.003, 15.596], [5.905, 2.441, 15.798], [3.415, 9.267, 21.545], [1.763, 9.296, 18.085], [-0.084, 2.543, 22.95], [3.625, 1.383, 19.09], [8.668, 6.492, 23.297], [0.058, 1.38, 19.305], [8.667, 5.123, 21.829], [1.666, 5.13, 21.834], [3.218, 6.554, 19.231], [6.342, 7.915, 17.756], [5.17, 3.689, 23.368], [4.8, -0.084, 15.318], [3.403, 7.974, 17.795], [5.165, 6.495, 23.296], [-0.082, 1.294, 21.362], [6.916, 2.541, 22.946], [1.598, 5.322, 19.687], [8.748, 0.322, 19.62], [8.665, 8.933, 23.355], [1.57, 7.811, 19.46], [8.925, 4.268, 17.6], [8.668, -0.12, 21.838], [0.671, 1.302, 14.81], [6.915, 6.536, 21.341], [1.769, 3.88, 18.208], [4.024, 6.188, 14.298], [1.991, 5.552, 14.601], [3.335, 5.179, 17.798], [8.697, 3.389, 15.798], [5.38, 2.52, 18.951], [2.81, 7.505, 12.65], [1.317, 7.385, 15.289], [0.442, 9.316, 12.338], [10.19, 3.524, 13.436], [-0.276, 5.467, 12.717], [1.304, 9.4, 15.928], [0.702, 0.729, 17.466], [1.32, 3.256, 14.763], [-0.28, 3.236, 18.752], [5.015, 3.989, 17.237], [4.448, 9.263, 12.488], [0.46, 6.889, 11.534], [-0.244, 8.649, 17.887], [4.669, 1.557, 14.397], [3.351, 2.711, 17.475]]}, "run_times": ["melt and quench of 2 cells with the learned potential PET-MAD, 64 runs (164 atoms): 2,432 to 6,068 s each on 4 vCPUs (AMD EPYC, Intel Xeon).", "r²SCAN relaxation, 117 runs (164 atoms): 139 to 2,108 s each on 16 vCPUs (AMD EPYC, Intel Xeon).", "HSE06 single point, 2 runs (164 atoms): 415 to 482 s each on 16 vCPUs (AMD EPYC)."]}